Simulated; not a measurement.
{"formula": "CsAgHfTe3", "space_group": "P2_1/m", "property": "point defect", "of": {"defect": "Hf on Ag's site"}, "method": {"name": "DD-RSH-CAM supercell at one k-point, with the atoms held where r²SCAN+rVV10 left them after a search in PBEsol, and corrected for its size", "program": "VASP 6.6.1, with our DFT code for the band gap and the permittivities, and pydefect 0.10.1 for the correction"}, "notes": ["VASP then ran DD-RSH-CAM on six of the defect's structures and on the perfect cell, with the atoms held. Those are the states that were stable in r²SCAN or might become so, with any other spin that lay lowest in PBEsol but that neither of the two could hold, and the hybrid hasn't tested any other charge. The valence-band top is the perfect cell's highest level, moved by r²SCAN's step from its k-point to the true top, and the gap of 1.0 eV is DD-RSH-CAM's by our DFT code. These values leave out spin–orbit coupling, which narrows the ground state's gap by 0.13 eV. DD-RSH-CAM's share of exact exchange falls from 100% at short range to 12% at long range, which is the inverse of the crystal's electronic permittivity, and is half way between at 0.4 Å. Where a band edge is made of d levels whose shell isn't full, DD-RSH-CAM's gap can be far too wide: by 1 to 3 eV in the monoxides from MnO to NiO (Liu et al., 2020, J. Phys.: Condens. Matter 32, 015502). In our tests it is 0.7 eV too wide in TiO₂, whose shell is empty, and in LiCoO₂, whose cobalt has no moment, it is 6.5 eV where HSE06 gives 4.2.", "Each charge's spin was chosen at a k-point that splits degenerate levels, and in PBEsol unless another came close there, so a higher one may be the true one. Only the nearest neighbours are listed, so longer bonds may be left out.", "The remaining notes are on the crystal's structure and ground state.", "r²SCAN+rVV10 puts Cu's and Ag's filled d levels too high, so such a compound's gap is typically 0.6 to 1.1 eV too narrow, and can close.", "With spin–orbit coupling a gap in r²SCAN+rVV10 is usually too narrow, so it needn't be nearer the real one than the gap without."], "caution": "Some of these results are doubtful; see the notes after them.", "values": {"host_band_gap_eV": 0.96, "stable_charges": [3, 2, 1, 0], "transition_levels": [{"charges": "+3/+2", "above_valence_band_eV": 0.14, "below_conduction_band_eV": 0.82}, {"charges": "+2/+1", "above_valence_band_eV": 0.33, "below_conduction_band_eV": 0.63}, {"charges": "+1/0", "above_valence_band_eV": 0.85, "below_conduction_band_eV": 0.11}]}, "structure": {"cell": {"a": 9.495, "b": 4.231, "c": 10.968, "beta": 113.51}, "sites": [["Cs", "2e", 0.2496, 0.25, 0.2774], ["Ag", "2e", 0.0723, 0.25, 0.6004], ["Hf", "2e", 0.6935, 0.25, 0.1632], ["Te", "2e", 0.1119, 0.25, 0.8663], ["Te", "2e", 0.5338, 0.25, 0.8705], ["Te", "2e", 0.7472, 0.25, 0.4348]], "relaxed_in": "r²SCAN+rVV10", "starting_structure": "a calculated one, made by putting other elements into a structure from the Materials Project or the Crystallography Open Database and relaxing it with the learned potential PET-OMat"}, "ground_state": {"method": "r²SCAN+rVV10", "program": "our DFT code", "energy_above_hull_meV_per_atom": 0, "magnetic_order": "none"}, "notes_on_the_results": {"notes": ["Those differ slightly, which adds to the error of any difference between the runs, and can by itself fail a check.", "Charges from +3 to −1 were calculated, in a supercell of 48 atoms whose images lie 11.3 Å apart. There, at one mean-value k-point, away from Γ, VASP relaxed 20 defect structures with PBEsol, and then, with r²SCAN+rVV10, the best at each charge that the defect held. A relaxation stops, often at its first step in the second functional, once it is predicted to gain under 4 meV more in the first or 8 meV in the second, and that gain is counted. One that runs out of steps may have up to 50 meV left. The size correction (after Kumagai and Oba) uses a static permittivity of 8 to 24 by axis, from our DFT code's perturbation theory with r²SCAN. That functional gives this crystal a direct gap of only 0.49 eV, so the permittivity is a rough one, from a coarse k-mesh that avoids the points of high symmetry.", "As the Fermi level rises through the gap, the defect's charge goes from +3 to +2, then +1, then 0. (+3/+2) lies 0.14 eV above the valence-band top and 0.82 eV below the conduction-band bottom. (+2/+1) lies 0.33 eV above the valence-band top and 0.63 eV below the conduction-band bottom. (+1/0) lies 0.85 eV above the valence-band top and 0.11 eV below the conduction-band bottom. No negative state was found to be stable in the gap (though the crossing (0/−1) lies only 0.24 eV inside the conduction band).", "Counting from the valence-band top, the study from r²SCAN+rVV10's energies, in HSE06's gap of 0.8 eV, has (+2/+1) at 0.17 eV; (+1/0) at 0.68 eV. That puts (+2/+1) 0.60 eV and (+1/0) 0.09 eV below HSE06's conduction-band bottom.", "At a charge of +3, it has 4 Te at 2.71 to 2.76 Å and 2 Ag at 3.11 Å, where Ag had 4 Te at 2.79 to 2.89 Å, 2 Ag at 2.97 Å and 2 Hf at 3.40 Å (of which 2 Hf are now 3.75 Å away). At a charge of +2, with one unpaired electron and 88% of the atoms' spin on two Hf, it has 4 Te at 2.75 to 2.79 Å, 2 Ag at 3.13 to 3.23 Å and 1 Hf at 3.33 Å, where Ag had 4 Te at 2.79 to 2.89 Å, 2 Ag at 2.97 Å and 2 Hf at 3.40 Å (of which 1 Hf is now 3.72 Å away). At a charge of +1, with two unpaired electrons and 90% of the atoms' spin on three Hf, it has 4 Te at 2.76 to 2.83 Å, 2 Ag at 3.22 Å and 2 Hf at 3.28 Å, where Ag had 4 Te at 2.79 to 2.89 Å, 2 Ag at 2.97 Å and 2 Hf at 3.40 Å, and lies 0.3 Å off the site. At a charge of 0, with one unpaired electron and 80% of the atoms' spin on two Hf, it has 4 Te at 2.78 to 2.86 Å, 2 Hf at 3.12 to 3.18 Å and 2 Ag at 3.23 Å, where Ag had 4 Te at 2.79 to 2.89 Å, 2 Ag at 2.97 Å and 2 Hf at 3.40 Å, and lies 0.3 Å off the site.", "Where Hf has a partly filled d or f shell, its levels are less sure, since its structures and spins come from semilocal functionals, and a hybrid too can misplace such a shell. That near the valence-band top, and at so high a charge, (+3/+2) may not lie in the gap at all, given the error of the correction for the cell's size.", "The charge +2 is stable by only 0.10 eV, which is within this method's error, so it may not be stable at all."], "on_the_method": {"known_error": "This sort of defect wasn't checked systematically, but donors' levels deeper than 0.1 eV were 0.4 eV from measured ones on average, and anion vacancies' 0.2 eV."}}, "run_times": {"this_property": ["Our DFT code, r²SCAN DFPT permittivity and Born charges with their ground state (12 atoms, 120 k-points, further k-points of its own for the field's response): 4.7 min on 16 vCPUs (Intel Xeon).", "Our DFT code, RPA@r²SCAN dielectric matrix at one q-point with its ground state (12 atoms, 2 k-points, 1,686 empty bands, 150 eV screening cutoff): 95 s on 16 vCPUs (Intel Xeon).", "Our DFT code, DD-RSH-CAM single point, 2 runs (12 atoms, 48 k-points): 2.7 to 3.1 min each on 32 vCPUs (Intel Xeon).", "Our DFT code, r²SCAN single point (12 atoms, 24 k-points): 13 s on 4 vCPUs (Intel Xeon).", "Our DFT code, r²SCAN single point (12 atoms, 120 k-points): 12 s on 16 vCPUs (Intel Xeon).", "Our DFT code, r²SCAN single point with band energies (12 atoms, 60 k-points, bands at 118 k-points): 37 s on 16 vCPUs (Intel Xeon).", "Our DFT code, r²SCAN single point with band energies, 2 runs (12 atoms): 26 s (48 k-points, bands at 4 k-points) and 41 s (60 k-points, bands at 21 k-points) on 4 vCPUs (Intel Xeon).", "Our DFT code, HSE06 single point, 2 runs (12 atoms, 48 k-points): 2.1 to 2.3 min each on 32 vCPUs (Intel Xeon).", "Our DFT code, r²SCAN DFPT permittivity and Born charges with their ground state (12 atoms, 30 k-points): 3.0 min on 16 vCPUs (AMD EPYC).", "Our DFT code, r²SCAN DFPT Γ-point phonons with their ground state (12 atoms, 30 k-points): 29 min on 16 vCPUs (Intel Xeon).", "pydefect, finite-size charge corrections, 30 runs: 2 to 6 s each on 4 vCPUs (Intel Xeon), summing to 91 s.", "Its runs, timed or not, include those on the perfect crystal, and the semilocal search for the defect's structures."]}}